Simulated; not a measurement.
{"formula": "Cs3KCa2F9", "space_group": "P-3m1", "property": "relaxed structure and formation energy", "method": {"name": "r²SCAN", "program": "dft", "known_error": "On oxides and halides in our tests, it missed measured formation enthalpies by 0.07 eV per atom and volumes by 1% on average. Its competing phases and elements may have used any of our builds. Put on one zero, their energies agreed within 0.13 meV per atom in nine of ten, but about one magnetic run in fifty ended in another state."}, "notes": ["A learned potential took the relaxation's first steps, and DFT finished it. No distortion of lower symmetry was looked for, except any that an order of spins or orbitals brings, so the crystal may be unstable against one.", "The hull is built from a list of measured and predicted phases of these elements, in the same method. Most of those were relaxed by a learned potential and then loosely by DFT, which in a few left the potential's cell as it was.", "The states at the Fermi level are averaged over about 0.1 eV.", "A label such as Cs1 counts that element's sites, in the structure's order.", "The formation energy is relative to bcc Cs, bcc K, fcc Ca and F₂ molecules.", "Our list of phases has no other structure of this formula, so none was compared.", "r²SCAN can give a metal moments that are too large, or that the real one lacks, and can choose the wrong order."], "caution": "Some of these results are doubtful; see the notes after them.", "values": {"formation_energy_eV_per_atom": -3.234, "energy_above_hull_meV_per_atom": 60, "cohesive_energy_eV_per_atom": 4.23, "band_gap_eV": 0.0, "states_at_fermi_level_per_eV_per_atom": 0.99, "unenhanced_sommerfeld_coefficient_mJ_per_K2_per_mol_of_atoms": 2.34, "density_g_per_cm3": 3.77, "volume_Å3_per_atom": 20.23, "magnetic_order": "ferromagnetic", "kind_of_order_is_decided_in_this_method": false, "net_moment_μB_per_formula_unit": 1.0, "dimensions_of_bonding": 3, "is_polar": false, "nearest_neighbours_Å": {"Ca–F": 2.23, "K–F": 2.53, "Cs–F": 3.27}, "neighbours": {"Cs1": "12 F (6 at 3.27 and 6 at 3.28 Å) [CsF₁₂ cuboctahedron]", "Cs2": "12 F (3 at 3.27, 6 at 3.28 and 3 at 3.41 Å) [CsF₁₂ cuboctahedron]", "K": "6 F at 2.53 Å [KF₆ octahedron]", "Ca": "6 F (3 at 2.23 and 3 at 2.24 Å) [CaF₆ octahedron, angles 86 to 94°]", "F1": "2 Ca at 2.24 Å (180° apart) and 4 Cs (2 at 3.27 and 2 at 3.41 Å)", "F2": "1 Ca at 2.23 Å, 1 K at 2.53 Å and 4 Cs (1 at 3.27 and 3 at 3.28 Å)"}, "shortest_distances_of_other_pairs_Å": {"Cs–Ca": 3.96, "Cs–K": 3.98}, "lowest_mixture_of_other_formulas": [{"formula": "CsCaF3", "space_group": "Pm-3m", "share_of_atoms": 0.667, "formation_energy_eV_per_atom": -3.74, "structure_is_from": "the Materials Project"}, {"formula": "CsF2", "space_group": "I4/mmm", "share_of_atoms": 0.2, "formation_energy_eV_per_atom": -2.049, "structure_is_from": "Alexandria"}, {"formula": "KF", "space_group": "Fm-3m", "share_of_atoms": 0.133, "formation_energy_eV_per_atom": -2.929, "structure_is_from": "the Materials Project"}], "energy_above_that_mixture_meV_per_atom": 60}, "structure": {"cell": {"a": 6.543, "c": 8.182}, "sites": [["Cs", "1a", 0, 0, 0], ["Cs", "2d", "1/3", "2/3", 0.3468], ["K", "1b", 0, 0, 0.5], ["Ca", "2d", "1/3", "2/3", 0.8533], ["F", "3e", 0.5, 0, 0], ["F", "6i", 0.1792, 0.8208, 0.6847]], "relaxed_in": "r²SCAN", "before_relaxation": {"source": "a calculated one from the Alexandria database", "space_group": "P-3m1", "cell": {"a": 6.663, "c": 8.281}, "sites": [["Cs", "1a", 0, 0, 0], ["Cs", "2d", "1/3", "2/3", 0.3469], ["K", "1b", 0, 0, 0.5], ["Ca", "2d", "1/3", "2/3", 0.8533], ["F", "3e", 0.5, 0, 0], ["F", "6i", 0.1798, 0.8202, 0.685]]}}, "notes_on_the_results": {"notes": ["Through its 6 F, Ca shares corners with 3 Ca (Ca–F–Ca 180°). That count leaves out Cs and K.", "The magnetic order is undecided, since the lowest states are too close to rank with confidence.", "Its Fermi level lies less than 0.1 eV below a gap of about 7.5 eV, with 1 hole between them for every 15 atoms. The crystal's carriers and moments are those of holes in its anions' p bands. A functional without exact exchange spreads such holes too far, and so can a hybrid on the same symmetric structure. A real crystal would probably trap them, on single anions or in bonds between two, and not be a magnetic metal."]}, "run_times": {"relaxation_and_ground_state": ["The learned potential PET-MAD, first guess at the structure, which DFT may not use (15 atoms): 13 s on 4 vCPUs (Intel Xeon).", "r²SCAN single point, 4 runs (15 atoms): from 6 s (100 k-points, light settings) to 30 s (100 k-points, spin-polarised, light settings) on 4 vCPUs, summing to 72 s.", "r²SCAN single point, 14 runs (spin-polarised): from 8 s (15 atoms, 144 k-points, light settings) to 50 s (15 atoms, 288 k-points) on 16 vCPUs, summing to 5.8 min.", "r²SCAN relaxation (15 atoms, 144 k-points, spin-polarised, 5 steps): 23 s on 16 vCPUs (Intel Xeon).", "r²SCAN single point with band energies, 2 runs (15 atoms, 288 k-points, spin-polarised): 20 s (bands at 8 k-points) and 38 s (bands at 104 k-points) on 16 vCPUs (Intel Xeon).", "Together these used 2.0 vCPU-hours."]}}